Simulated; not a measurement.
{"formula": "Cu2ZnGeS4", "space_group": "Pmn2_1", "property": "point defect", "of": {"defect": "Al on Zn's site"}, "method": {"name": "r²SCAN supercell at one k-point, searched from several starting structures in PBEsol, corrected for its size, and set against HSE06's band edges", "program": "VASP 6.6.1, with our DFT code for the band edges and the permittivity, and pydefect 0.10.1 for the correction", "known_error": "Twenty donors' levels were 0.15 eV from measured ones on average, but the seven deeper than 0.1 eV were 0.4 off and the worst 1.4; formation energies were 0.5 eV off for Schottky and Frenkel pairs, nearly all in halides, and a like calculation of neutral oxygen vacancies was 0.8 eV off."}, "notes": ["Charges from +1 to −1 were calculated, in a supercell of 64 atoms whose images lie 11.6 Å apart. There, at one mean-value k-point, away from Γ, VASP relaxed nine defect structures with PBEsol, and then, with r²SCAN, the best at each charge that the defect held. A relaxation stops, often at its first step in the second functional, once it is predicted to gain under 4 meV more in the first or 8 meV in the second, and that gain is counted. One that runs out of steps may have up to 50 meV left. The size correction (after Kumagai and Oba) uses a static permittivity of 9.3 to 10.2 by axis.", "Only the nearest neighbours are listed, so longer bonds may be left out.", "The remaining notes are on the crystal's structure and ground state.", "A real form can lie above another if it is made at high pressure or temperature. DFT can also misrank two forms, as r²SCAN puts rutile above anatase, and hcp Co above bcc.", "r²SCAN puts Cu's and Ag's filled d levels too high, so such a compound's gap is typically 0.6 to 1.1 eV too narrow, and can close."], "caution": "Some of these results are doubtful; see the notes after them.", "values": {"host_band_gap_eV": 1.77, "stable_charges": [1, -1], "further_charges_may_be_stable": true, "transition_levels": [{"charges": "+1/-1", "above_valence_band_eV": 1.54, "below_conduction_band_eV": 0.23}], "formation_energy_with_fermi_level_at_valence_band_top_eV": {"+1": -0.18, "0": 1.44, "-1": 2.9}, "formation_energy_with_fermi_level_in_mid_gap_eV": 0.71, "growth_for_these_energies": {"favours_the_defect": "most", "chemical_potentials_from_elements_at_0_K_eV": {"Al": -2.33, "Zn": -1.36}, "in_equilibrium_with": ["elemental Ge", "solid Cu₅Ge₂S₇ (structure by analogy)", "solid CuAlS₂ from the Materials Project", "solid ZnAl₂S₄ from the Materials Project"]}}, "structure": {"cell": {"a": 7.414, "b": 6.482, "c": 6.17}, "sites": [["Cu", "4b", 0.2492, 0.17, 0], ["Zn", "2a", 0, 0.3437, 0.4924], ["Ge", "2a", 0, 0.6672, 0.9924], ["S", "2a", 0, 0.341, 0.8723], ["S", "2a", 0, 0.678, 0.3571], ["S", "4b", 0.2441, 0.8379, 0.8686]], "relaxed_in": "r²SCAN", "starting_structure": "a calculated one from the Materials Project"}, "ground_state": {"method": "r²SCAN", "program": "our DFT code", "energy_above_hull_meV_per_atom": 6, "magnetic_order": "none"}, "notes_on_the_results": {"notes": ["Aligned by the mean electrostatic potential, HSE06's valence-band top lies 0.67 eV below r²SCAN's, and its conduction-band bottom 0.17 eV above r²SCAN's, whose gap is 0.93 eV with the supercell's settings. Unless it is said below, a deep level stays put while those edges move, so its depth changes by that edge's shift.", "The level (+1/−1) takes more than one electron at once, but there the charge 0 lies 0.08 eV higher, so near that a negative U isn't shown.", "At a charge of +1, it has 4 S at 2.26 to 2.29 Å, where Zn had 4 S at 2.32 to 2.36 Å. At a charge of −1, it has 4 S at 2.20 to 2.32 Å, where Zn had 4 S at 2.32 to 2.36 Å, and one S atom has moved 1.0 Å off its site.", "At a charge of −1 the defect can capture a hole from the valence-band top, which frees 1.46 eV. Its luminescence isn't settled, since with the atoms held the charge of 0 didn't stay on the defect, so these numbers are only for information. The atoms then move, by 8.6 amu^½ Å in mass-weighted distance, and give 0.96 eV to phonons, so the emission peaks at 0.50 eV. Of that relaxation, 0.03 eV is the correction for the cell's size, mostly for the ions' polarisation beyond it. The motion and its forces are only those within the cell. By the forces that set off that motion, the phonons' mean energy is 4 meV, and so the Huang–Rhys factor is 255. That makes the band 0.14 eV wide at half its height in the cold, and 0.53 eV at 300 K. The two states' parabolas cross 0.07 eV up, which is the classical barrier to capture without light. Any error in HSE06's gap passes into these energies. This capture is at the level (0/−1), 1.46 eV above the valence-band top and 0.31 eV below the conduction-band bottom. That isn't among the levels above, since the state at a charge of 0 misses being stable by 0.08 eV where it comes nearest. In that state, with one unpaired electron and 45% of the atoms' spin on two Ge and two S, it has 4 S at 2.24 to 2.30 Å, where Zn had 4 S at 2.32 to 2.36 Å.", "At a charge of −1 the extra electrons spread widely from each of the search's usual starting structures that settled in PBEsol, whose conduction band lies too low. So four distorted starting structures were relaxed again at a k-point where that band lies 0.45 eV higher. The lowest structure that kept those electrons localised was relaxed in r²SCAN at the usual k-point, and kept them there too.", "These further numbers aren't settled. At a charge of 0 the search for a trapped electron found one that is bound by 0.37 eV, but only 21% of it lies on its leading atom. The distortion that traps the electron costs 0.47 eV, so that its light would peak at 0.93 eV.", "With the Fermi level less than 0.18 eV above the valence-band top its energy is below zero, so it would form until it had pushed the Fermi level back.", "The remaining notes are on the crystal's structure and ground state.", "The crystal lies 6 meV per atom above another structure of this formula, one from our own calculations in space group I-4."]}, "run_times": {"this_property": ["Our DFT code, r²SCAN single point (16 atoms, 36 k-points): 16 s on 4 vCPUs (AMD EPYC).", "Our DFT code, HSE06 single point with band energies (16 atoms, 54 k-points, bands at 1 k-point): 2.0 min on 16 vCPUs (AMD EPYC).", "Our DFT code, r²SCAN single point with band energies (16 atoms, 64 k-points, bands at 4 k-points): 22 s on 4 vCPUs (AMD EPYC).", "Our DFT code, r²SCAN DFPT Γ-point phonons, permittivity and Born charges with their ground state (16 atoms, 96 k-points, 294-point k-mesh for the density and further k-points of its own for the field's response): 3.4 min on 16 vCPUs (AMD EPYC).", "pydefect, finite-size charge corrections, 13 runs: 2 to 3 s each on 4 vCPUs, summing to 28 s.", "Its runs, timed or not, include those on the perfect crystal, and any on an element, but not those behind its hull of competing phases."]}}